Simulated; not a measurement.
{"subject": "Segregation of Ag in place of Ir to the Σ3 (112)[1-10] symmetric tilt boundary of IrAl (CsCl type)", "series": ["Guests in place of Ir at the Σ3 (112)[1-10] symmetric tilt boundary of IrAl (CsCl type), in which the guest changes", "Ag in place of Ir at the grain boundaries of IrAl (CsCl type), in which the boundary changes"], "method": "Plane-wave PAW r²SCAN, at a cutoff of 570 eV, with no spin–orbit coupling, zero-point energy or entropy. The periodic cell has 160 sites and one guest for every 0.88 nm² of the boundary, 9.9 Å from its images. Its size is fixed, and its second boundary, whose atoms are held, is 12.4 Å away. The learned potential PET-MAD proposed forms at the boundary from 30 starts. r²SCAN relaxed 3 of those forms, mostly the likeliest to be lowest. The perfect crystal, in a cell of 128 sites, was searched likewise. Throughout, the perfect crystal included, the guest replaces one Ir atom. It may prefer another sort of site, which isn't compared here. A guest beside a vacancy wasn't tried, and a large one may lie lower there. Relaxations ran to 0.015 eV/Å, looser than the program's default, on 4 k-points with a Gaussian smearing of 0.25 eV. Each energy is a single point on 27 k-points, at a smearing of 0.15 eV, with a search for lower electronic states, extrapolated to no smearing. In those the program solves a few k-points and interpolates to the rest, which isn't its default, and the search's trials take a coarser mesh. The other cells' meshes are about as dense. The other methods are such single points on r²SCAN's lowest structures, scaled to their own volume of IrAl: PBEsol (330 eV, lengths × 0.9984) and RPBE (330 eV, lengths × 1.0128). Neighbours are an element's atoms up to 1.25 times as far as its nearest. A segregation energy is a form's energy less that of the guest's lowest form in the perfect crystal, so a negative one means that the boundary binds it. The perfect crystal's lowest form was also relaxed in r²SCAN in a cell of 432 sites. That changes its lowest energy by -0.14 eV in r²SCAN, and the segregation energies count from there. PBEsol and RPBE take r²SCAN's change. Whether the guest would dissolve or precipitate isn't tested.", "known_errors": "In our tests on 6 cases in conducting compounds, twice the area moved the lowest segregation energy by 0.03 eV on average (3% of the mean size, and at most 0.05 eV), and the change in the work of separation by 0.02 eV on average (2% of the mean size, and at most 0.03 eV). Harder searches on other potentials found a form over 0.05 eV lower, in the bulk or at the boundary, in 1 of 20 random cases, and on the faces in 1 of 20. The wider cells were of NiAl, RuAl and TiN, the searches were in those, ZrN and TaN, and neither had a silicide or an antisite. Perfect IrAl is barely stable against vacancies, and in r²SCAN slightly unstable. ", "lab_check": "Too few measurements could be compared to pass or fail our segregation energies in conducting compounds. Against the only one, a loosely measured free energy in NiAl, r²SCAN bound the guest too strongly, by 438% of the measured size.", "clean_boundary": {"method": "r²SCAN", "crystal": "CsCl type", "sigma": 3, "disorientation_deg": 60.0, "energy_J_m2": 0.603, "excess_volume_A": 0.17, "work_of_separation_J_m2": 4.16, "roomiest_hole_radius_A": 1.9, "roomiest_hole_radius_in_the_bulk_A": 1.67, "repeat_in_coincidence_cells": 1, "found_by": "A search of 1,282 trials on interatomic potentials, ranked by the learned PET-MAD, varied the grains' slide, the boundary's number of atoms and its repeat, at the crystal's composition. r²SCAN relaxed the lowest candidates, and this is the lowest of those that ended soundly, or the simplest that ties with it."}, "in_the_perfect_crystal": [{"form": "in place of Ir", "r²SCAN": {"site_without_the_guest": {"neighbours": "8 Al at a mean 2.59 Å and 6 Ir at a mean 2.99 Å", "Voronoi_volume_A3": 13.4}, "guest_to_neighbours_A": {"Al": [2.61, 2.61, 2.61, 2.61, 2.61, 2.61, 2.61, 2.61], "Ir": [3.01, 3.02, 3.02, 3.02, 3.02, 3.02]}, "guest_Voronoi_volume_A3": 13.7, "largest_move_of_the_host_A": 0.02, "guest_Bader_charge_e": -0.96}}], "at_the_boundary": [{"form": "in place of Ir, 1.4 Å from the plane", "such_places_per_nm2": 9.11, "r²SCAN": {"site_without_the_guest": {"neighbours": "7 Al at a mean 2.59 Å and 6 Ir at a mean 2.95 Å", "Voronoi_volume_A3": 13.9}, "guest_to_neighbours_A": {"Al": [2.58, 2.61, 2.61, 2.63, 2.65, 2.7, 2.7], "Ir": [2.74, 2.97, 2.97, 3.0, 3.12, 3.13]}, "guest_Voronoi_volume_A3": 14.5, "largest_move_of_the_host_A": 0.1, "guest_Bader_charge_e": -0.83, "segregation_energy_eV": -0.76}}, {"form": "in place of Ir, 2.5 Å from the plane (the tightest site)", "such_places_per_nm2": 9.11, "r²SCAN": {"site_without_the_guest": {"neighbours": "8 Al at a mean 2.60 Å and 6 Ir at a mean 3.00 Å", "Voronoi_volume_A3": 13.5}, "guest_to_neighbours_A": {"Al": [2.59, 2.59, 2.61, 2.64, 2.64, 2.65, 2.66, 2.66], "Ir": [2.97, 2.98, 3.04, 3.04, 3.05, 3.11]}, "guest_Voronoi_volume_A3": 13.9, "largest_move_of_the_host_A": 0.07, "guest_Bader_charge_e": -0.88, "segregation_energy_eV": -0.1}}, {"form": "in place of Ir, on the plane (the roomiest site)", "such_places_per_nm2": 4.56, "r²SCAN": {"site_without_the_guest": {"neighbours": "8 Al at a mean 2.63 Å and 6 Ir at a mean 3.05 Å", "Voronoi_volume_A3": 14.2}, "guest_to_neighbours_A": {"Al": [2.62, 2.67, 2.68, 2.68, 2.73, 2.73, 2.73, 2.73], "Ir": [3.03, 3.03, 3.03, 3.03, 3.06, 3.06]}, "guest_Voronoi_volume_A3": 14.9, "largest_move_of_the_host_A": 0.08, "guest_Bader_charge_e": -0.9, "segregation_energy_eV": 0.02}}], "lowest_form": {"segregation_energy_eV": {"r²SCAN": -0.76, "PBEsol": -0.67, "RPBE": -0.64}, "agreement": "The methods agree on the sign. In r²SCAN, PBEsol and RPBE the boundary binds the guest. They span 0.12 eV, or 16% of the largest."}, "cohesion": {"method": "The cell is parted at a cut whose work is within 3% of the least that was found for the clean boundary, by 13 Å of vacuum, with a dipole correction, and relaxed. The change in the work of separation is the guest's energy on the faces less that in its lowest form at the boundary (Rice and Wang's measure), so a positive one strengthens it and a negative one embrittles it. This is ideal brittle parting, with no plasticity, and it matters only as far as the guest gathers there. r²SCAN relaxed 3 of the potential's forms on the faces.", "lab_check": "Too few measurements could be compared to pass or fail our changes to cohesion in conducting compounds. r²SCAN had the right sign for 0 of 2 guests that mechanical tests find to strengthen NiAl's boundaries, or for 2 of 2 with the guest left where the cut finds it. No other compound was checked.", "with_the_guest_in_its_lowest_form_on_or_just_under_either_face": {"form": "1.4 Å beyond the outermost plane of a face that ends in Al and Ir, with one Ir site left empty on the other face", "r²SCAN": {"site_without_the_guest": {"neighbours": "5 Al at a mean 2.51 Å and 3 Ir at a mean 2.92 Å"}, "guest_to_neighbours_A": {"Ir": [2.76, 2.77, 2.77], "Al": [3.04, 3.07, 3.07]}, "largest_move_of_the_host_A": 0.26, "guest_Bader_charge_e": 0.07, "change_in_work_function_eV": -0.27, "segregation_energy_eV": -2.02}, "change_in_work_of_separation_eV_per_guest": {"r²SCAN": -1.26, "PBEsol": -1.16, "RPBE": -1.28}, "at_this_coverage": {"r²SCAN": {"J_m2": -0.23, "percent_of_the_clean_work": -5.5}}, "agreement": "The methods agree on the sign. In r²SCAN, PBEsol and RPBE it lowers the work of separation of the boundary. They span 0.12 eV, or 9% of the largest."}, "with_the_guest_left_where_that_cut_finds_it": "the same form"}, "structure": {"about": "The lowest form at the boundary, relaxed in r²SCAN, in Å, from the guest outwards. The boundary is normal to z.", "cell": [[8.467, 5.185, 0.0], [-8.467, 5.185, 0.0], [0.0, 0.0, 24.784]], "atoms": "Ag 0.00 0.00 0.00; Al 0.00 -0.84 -2.44; Al -2.14 0.91 -1.17; Al 2.15 0.91 -1.17; Al 0.00 2.63 0.01; Al 0.00 -2.65 -0.02; Al -2.16 -0.86 1.37; Al 2.16 -0.86 1.37; Ir 0.00 0.00 2.74; Ir -2.11 -1.71 -1.19; Ir 2.11 -1.71 -1.19; Ir 0.00 1.77 -2.42; Ir 2.20 1.77 1.34; Ir -2.21 1.76 1.34; Al 0.00 -2.56 2.66; Al 0.00 2.58 2.67; Ir -2.11 0.03 -3.64; Ir 2.11 0.03 -3.64; Ir 0.00 -3.43 -2.45; Ir -4.23 0.02 -0.04; Ir 4.23 0.02 -0.04; Ir -2.12 3.49 -1.19; Ir 2.12 3.49 -1.19; Ir 2.10 -3.46 1.33; Ir -2.12 -3.46 1.33; Al -2.11 0.92 3.82; Al 2.11 0.92 3.82; Ir -2.13 -1.69 3.87; Ir 2.13 -1.69 3.87; Al -2.12 -2.55 -3.63; Al 2.12 -2.55 -3.63; Al -4.23 -0.84 -2.41; Al 0.00 0.91 -4.86; Al 4.23 -0.84 -2.41; Al 4.22 -2.58 0.00; Al -4.22 -2.58 0.00; Al -2.11 2.63 -3.63; Al 2.11 2.63 -3.63; Al 0.00 4.35 -2.42; Ir -4.24 0.05 2.72; Ir 4.24 0.05 2.72; Al 0.00 -0.81 5.09; Ir 0.00 -1.69 -4.87; Ir 0.00 -5.18 -0.04; Ir -4.22 1.75 -2.46; Ir 4.23 1.75 -2.46; Ir 0.00 1.79 5.12; Al 4.23 -2.56 2.67; Al -4.23 -2.56 2.67; Ir -2.11 3.50 3.87; Ir 2.11 3.50 3.87; Ir 0.00 -5.15 2.71; Ir 0.00 3.50 -4.87; Ir 0.00 -3.40 5.12; Al 0.00 -4.28 -4.87; Al -2.12 -0.82 -6.09; Al 2.12 -0.82 -6.09; Al -4.23 0.90 -4.86; Al 4.23 0.90 -4.86; Al -6.34 0.90 -1.16; Al 6.34 0.90 -1.16; Al -6.34 -0.86 1.34; Al 6.35 -0.86 1.34; Ir -2.12 0.06 6.32; Ir 2.12 0.05 6.32; Ir -4.23 -1.69 -4.86; Ir 4.24 -1.69 -4.86; Al -4.24 -0.81 5.09; Al 4.24 -0.82 5.09; Ir -2.12 1.78 -6.08; Ir 2.12 1.78 -6.08; Al 0.00 4.37 5.09; Ir -4.23 1.78 5.12; Ir 4.23 1.78 5.12; Al -2.12 -2.54 6.31; Al 2.12 -2.53 6.31; Al -2.11 2.65 6.30; Al 2.12 2.65 6.30; Ir 0.00 0.05 -7.28; Ir -2.12 -3.41 -6.08; Ir 2.12 -3.41 -6.08; Ir -6.35 0.04 -3.65; Ir 6.35 0.04 -3.65; Al -6.36 0.92 3.84; Al 6.36 0.92 3.84; Al 0.00 0.92 7.53; Ir 0.00 -1.67 7.54; Al 0.00 -2.54 -7.32; Al 0.00 2.65 -7.31; Ir 0.00 3.52 7.54; Ir -4.23 0.05 -7.28; Ir 4.23 0.05 -7.28; Al 0.00 -4.26 7.54; Al -4.23 0.92 7.53; Al 4.23 0.92 7.53; Ir -4.23 -1.67 7.54; Ir 4.24 -1.67 7.54; Al -4.23 -2.53 -7.31; Al 4.23 -2.54 -7.31; Al -6.35 -0.82 -6.09; Al 6.35 -0.82 -6.09; Al -2.12 0.92 -8.56; Al 2.12 0.92 -8.56; Ir 0.00 -5.13 -7.29; Ir -2.12 -1.66 -8.53; Ir 2.12 -1.66 -8.53; Ir -6.35 0.06 6.32; Ir 6.35 0.06 6.32; Al -2.12 -0.81 8.76; Al 2.12 -0.81 8.76; Ir -2.12 1.79 8.75; Ir 2.12 1.79 8.75; Ir 2.12 3.52 -8.53; Ir -2.12 3.52 -8.53; Ir -2.12 -3.39 8.75; Ir 2.12 -3.39 8.76; Al 0.00 -0.77 -9.72; Ir 0.00 1.80 -9.69; Ir 0.00 0.06 9.95; Ir 0.00 -3.38 -9.69; Al 0.00 -2.53 9.98; Al 0.00 2.66 9.98; Al -4.23 -0.78 -9.72; Al 4.23 -0.77 -9.72; Al 0.00 4.41 -9.72; Al -6.35 0.92 -8.56; Al 6.35 0.92 -8.56; Ir -4.23 1.80 -9.69; Ir 4.23 1.80 -9.69; Ir -4.23 0.06 9.95; Ir 4.23 0.06 9.95; Al -6.35 -0.80 8.77; Al 6.35 -0.80 8.76; Al -4.23 -2.53 9.98; Al 4.23 -2.53 9.98; Ir 0.00 -5.12 9.95; Ir -2.12 0.10 -11.06; Ir 2.12 0.10 -11.06; Al -2.12 0.93 11.23; Al 2.12 0.93 11.23; Ir -2.12 -1.66 11.21; Ir 2.12 -1.66 11.21; Al -2.12 -2.49 -11.06; Al 2.12 -2.49 -11.06; Al -2.12 2.70 -11.06; Al 2.12 2.70 -11.06; Ir 2.12 3.53 11.21; Ir -2.12 3.53 11.21; Al 0.00 -0.77 -12.39; Ir 0.00 1.80 12.36; Ir -6.35 0.10 -11.06; Ir 6.35 0.10 -11.06; Ir 0.00 -3.38 12.36; Al -6.35 0.93 11.24; Al 6.35 0.93 11.24; Al -4.23 -0.78 -12.39; Al 4.23 -0.77 -12.39; Al 0.00 4.41 -12.39; Ir -4.23 1.80 12.36; Ir 4.23 1.80 12.36"}, "run_times": ["relaxations with the learned potential PET-MAD, which propose the guest's sites, 3 runs (128 to 160 atoms): 53 to 166 s each on 16 vCPUs (AMD EPYC, Intel Xeon).", "r²SCAN relaxation, 8 runs (128 to 160 atoms): 89 to 898 s each on 8 vCPUs (AMD EPYC, AMD EPYC 9755, Intel Xeon).", "r²SCAN single point, with a search for lower electronic states, in the DFT code (128 atoms): 34 s on one H200.", "r²SCAN single point, with a search for lower electronic states, in the DFT code, 2 runs (128 atoms): 322 to 378 s each on 16 vCPUs (AMD EPYC, Intel Xeon).", "PBEsol stresses of the perfect crystal, for its lattice, in the DFT code (2 atoms): 8 s on 16 vCPUs (AMD EPYC).", "PBEsol single point, with a search for lower electronic states, in the DFT code (128 atoms): 125 s on 16 vCPUs (Intel Xeon).", "PBEsol single point, with a search for lower electronic states, in the DFT code, 3 runs (128 to 160 atoms): 16 to 24 s each on one H200.", "RPBE stresses of the perfect crystal, for its lattice, in the DFT code (2 atoms): 8 s on 16 vCPUs (AMD EPYC).", "RPBE single point, with a search for lower electronic states, in the DFT code (128 atoms): 83 s on 16 vCPUs (Intel Xeon).", "RPBE single point, with a search for lower electronic states, in the DFT code, 3 runs (128 to 160 atoms): 19 to 29 s each on one H200.", "r²SCAN single point, with a search for lower electronic states, in the DFT code, 10 runs (128 to 432 atoms): 43 to 99 s each on one H100.", "PBEsol single point, with a search for lower electronic states, in the DFT code, 2 runs (160 atoms): 18 to 28 s each on one H100.", "RPBE single point, with a search for lower electronic states, in the DFT code, 2 runs (160 atoms): 20 to 25 s each on one H100.", "r²SCAN relaxation (160 atoms): 16 s on one H200.", "r²SCAN relaxation, 5 runs (160 to 432 atoms): 16 to 21 s each on one H100."]}